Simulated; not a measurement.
{"formula": "NaAc4Co3O12", "space_group": "Im-3", "property": "plasma frequency and Fermi velocity", "method": {"name": "r²SCAN+U (U = 2.3 eV on Co)", "program": "The DFT code and BoltzTraP2 26.3.1", "known_error": "In our tests on 28 metals, its plasma frequencies missed the measured ones by 13% in the median and were mostly too high, most of all in the magnets Fe and FeSn, at 1.7 and 2.6 times the measured."}, "notes": ["BoltzTraP2 interpolated the bands from 340 irreducible k-points. The sums over the Fermi surface are at 300 K, without spin–orbit coupling. The plasma frequency is Drude's, unscreened. All electrons are taken to have one mean free path λ, which isn't calculated. Correlations that make electrons heavier are left out.", "These figures depend on the U, and this method can leave a real Mott insulator metallic.", "These are the figures of the magnetic order that is given, and can change much with that order.", "The remaining notes are on the crystal's structure and ground state.", "r²SCAN+U can choose the wrong magnetic order, or give one to a crystal that really has none.", "With a U, an order of the d orbitals can distort a crystal far more than it really does."], "caution": "The crystal's structure or ground state is in some doubt; see the notes after the results.", "structure": {"cell": {"a": 7.866}, "sites": [["Na", "2a", 0, 0, 0], ["Co", "6b", 0, 0.5, 0.5], ["Ac", "8c", 0.25, 0.25, 0.25], ["O", "12d", 0.2705, 0, 0], ["O", "12e", 0.2467, 0, 0.5]], "relaxed_in": "r²SCAN+U (U = 2.3 eV on Co)", "starting_structure": "a calculated one from the Alexandria database"}, "values": {"plasma_frequency_eV": 1.91, "rms_fermi_velocity_1e5_m_per_s": 4.57, "resistivity_times_mean_free_path_1e-16_ohm_m2": 69.3, "spin_polarisation_of_current_percent": 98}, "ground_state": {"method": "r²SCAN+U", "program": "dft", "energy_above_hull_meV_per_atom": 22, "magnetic_order": "ferromagnetic"}, "notes_on_the_results": {"notes": ["The mean plasma frequency is 1.90 eV for the majority spin and 0.17 eV for the minority spin, which add in squares. In these sums the two spins have 0.06 and 0.02 states per eV and atom, with root-mean-square velocities of 5.15 and 0.85 × 10⁵ m/s. With one relaxation time, the current's spin polarisation is 98%, in favour of the majority spin.", "The remaining notes are on the crystal's structure and ground state.", "The crystal's structure is within 0.1 Å of space group Im-3m.", "The crystal's relaxation began in space group Im-3m with 20 atoms in the primitive cell, and didn't keep that symmetry.", "The crystal comes out as a metal with its U, which suits insulators: a U favours moments, and an order of charges or orbitals that would open a gap can be missed."]}, "run_times": {"this_property": ["r²SCAN+U single point with band energies, 7 runs (20 atoms, 8×8×8 k-mesh, spin-polarised): from 50 s (bands at 24 k-points) to 3.0 min (bands at 320 k-points) on 16 vCPUs (Intel Xeon), summing to 13 min.", "BoltzTraP2, band interpolation and Boltzmann transport, 4 runs (20 atoms, 10 bands): from 6 s (57 irreducible k-points) to 8 s (340 irreducible k-points) on 4 vCPUs (AMD EPYC), summing to 29 s.", "Together these used 3.4 vCPU-hours."]}}